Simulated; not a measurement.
{"formula": "Ba5SnTe6", "space_group": "C2/m", "property": "point defect", "of": {"defect": "Te vacancy", "site": ["Te", "4i", 0.2618, 0, 0.7429]}, "method": {"name": "HSE06 supercell at one k-point, with the atoms held where r²SCAN+rVV10 left them after a search in PBEsol, and corrected for its size", "program": "VASP 6.6.1, with our DFT code for the band gap and the permittivities, and pydefect 0.10.1 for the correction", "known_error": "Seven anion vacancies' levels were 0.5 eV from measured ones on average."}, "notes": ["The remaining notes are on the crystal's structure and ground state.", "The gap in r²SCAN+rVV10 is typically 20 to 30% too narrow, by our tests.", "With spin–orbit coupling a gap in r²SCAN+rVV10 is usually too narrow, so it needn't be nearer the real one than the gap without."], "caution": "Some of these results are doubtful; see the notes after them.", "values": {"host_band_gap_eV": 2.3, "stable_charges": [2, 1, 0], "further_charges_may_be_stable": true, "transition_levels": [{"charges": "+2/+1", "above_valence_band_eV": 1.66, "below_conduction_band_eV": 0.63}, {"charges": "+1/0", "above_valence_band_eV": 1.86, "below_conduction_band_eV": 0.44}]}, "structure": {"cell": {"a": 8.472, "b": 14.67, "c": 8.472, "beta": 109.51}, "sites": [["Ba", "2a", 0, 0, 0], ["Ba", "4g", 0, 0.3315, 0], ["Ba", "4h", 0, 0.1661, 0.5], ["Sn", "2d", 0, 0.5, 0.5], ["Te", "4i", 0.2618, 0, 0.7429], ["Te", "8j", 0.2403, 0.34, 0.7414]], "relaxed_in": "r²SCAN+rVV10", "starting_structure": "a calculated one from the Alexandria database"}, "ground_state": {"method": "r²SCAN+rVV10", "program": "our DFT code", "energy_above_hull_meV_per_atom": 37, "magnetic_order": "none"}, "notes_on_the_results": {"notes": ["Charges from +2 to 0 were calculated, in a supercell of 48 atoms whose images lie 12.9 Å apart. There, at one mean-value k-point, away from Γ, VASP relaxed eight defect structures with PBEsol, and then, with r²SCAN+rVV10, the best at each charge that the defect held. A relaxation stops, often at its first step in the second functional, once it is predicted to gain under 4 meV more in the first or 8 meV in the second, and that gain is counted. One that runs out of steps may have up to 50 meV left. The size correction (after Kumagai and Oba) uses a static permittivity of 24 to 33 by axis. Of two sites it is on the one that is lowest at a charge of +2, by 0.07 eV in PBEsol. Its other charges were started only there, and on another site its levels may differ.", "VASP then ran HSE06 on three of the defect's structures and on the perfect cell, with the atoms held. Those are the states that were stable in r²SCAN or might become so, and the hybrid hasn't tested any other charge. The valence-band top is the perfect cell's highest level, moved by r²SCAN's step from its k-point to the true top, and the gap of 2.3 eV is HSE06's by our DFT code. These values leave out spin–orbit coupling, which narrows the ground state's gap by 0.13 eV.", "As the Fermi level rises through the gap, the defect's charge goes from +2 to +1, then 0. (+2/+1) lies 1.66 eV above the valence-band top and 0.63 eV below the conduction-band bottom. (+1/0) lies 1.86 eV above the valence-band top and 0.44 eV below the conduction-band bottom. No negative state was found to be stable in the gap.", "Counting from the valence-band top, the study from r²SCAN+rVV10's energies, in the same gap, has (+2/+1) at 1.50 eV; (+1/0) at 1.83 eV.", "At a charge of +2, its nearest Sn (at first 3.33 Å away) moves about 0.35 Å outwards, and its 5 nearest Ba (at first 3.46 to 3.59 Å away) move about 0.2 Å outwards. At a charge of +1, with one unpaired electron and 82% of the atoms' spin on one Sn, five Ba and one Te, its nearest Sn (at first 3.33 Å away) moves about 0.2 Å outwards, and its 5 nearest Ba (at first 3.46 to 3.59 Å away) move about 0.05 Å outwards. At a charge of 0, its nearest Sn (at first 3.33 Å away) moves about 0.55 Å inwards, and its 5 nearest Ba (at first 3.46 to 3.59 Å away) move by up to 0.2 Å outwards.", "No run was made at a negative charge, since the search stops where PBEsol shows no level of the defect's own for more electrons, so such a state isn't ruled out.", "The study in r²SCAN has these doubts, which the hybrid hasn't tested. With the Fermi level at the conduction-band bottom, Sn on Te's site and a distant vacancy of Sn together cost 3.1 eV less, so there this vacancy may turn into such a pair.", "The charge +1 is stable by only 0.10 eV, which is within this method's error, so it may not be stable at all."]}, "run_times": {"this_property": ["Our DFT code, r²SCAN single point, 2 runs (12 atoms): 12 s (3×3×3 k-mesh) and 26 s (84 k-points) on 4 vCPUs (AMD EPYC).", "Our DFT code, r²SCAN single point with band energies, 2 runs (12 atoms, 3×3×3 k-mesh): 12 s (bands at 37 k-points) and 16 s (bands at 52 k-points) on 16 vCPUs (AMD EPYC).", "Our DFT code, r²SCAN single point with band energies (12 atoms, 3×3×3 k-mesh, bands at 10 k-points): 16 s on 4 vCPUs (AMD EPYC).", "Our DFT code, HSE06 single point with band energies, 2 runs (12 atoms, 3×3×3 k-mesh): 2.9 min (bands at 1 k-point) and 3.9 min (bands at 4 k-points) on 16 vCPUs (AMD EPYC).", "Our DFT code, r²SCAN single point with band energies (12 atoms, 36 k-points, bands at 4 k-points): 23 s on 4 vCPUs (AMD EPYC).", "Our DFT code, r²SCAN DFPT Γ-point phonons, permittivity and Born charges with their ground state (12 atoms, 32 k-points, further k-points of its own for the field's response): 67 s on 16 vCPUs (AMD EPYC).", "Our DFT code, r²SCAN DFPT Γ-point phonons with their ground state (12 atoms, 5×5×5 k-mesh): 1.8 min on 16 vCPUs (AMD EPYC).", "pydefect, finite-size charge corrections, 9 runs: 2 to 3 s each on 4 vCPUs, summing to 19 s.", "Its runs, timed or not, include those on the perfect crystal, and the semilocal search for the defect's structures."]}}